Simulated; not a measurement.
{"property": "XPS core-level shifts at a defect", "host": "α-quartz SiO₂", "formula": "SiO2", "space_group": "P3_221", "defect": "As on a site of Si next to an interstitial O", "symbol": "As_Si–O_i(+1)", "charge": 1, "series": ["Core-level shifts of As in α-quartz SiO₂", "Core-level shifts of the host's atoms around a guest on a site of Si next to an interstitial O in α-quartz SiO₂"], "method": "Every value is calculated by DFT, and not measured, in the plane-wave PAW program VASP 6.6.1. The cell has 144 sites, on a lattice from r²SCAN in our DFT code, with one mean-value k-point, a cutoff of 410 eV and the PAW files As_GW, O and Si_GW. The start is the lowest state of this charge in an earlier search of many sites, shapes and spins, in r²SCAN and HSE06. Its relaxation is in the meta-GGA r²SCAN, as a closed shell. That state's bonds, charges and core levels are used to choose at most three atoms, within 5.5 Å of the defect. On that structure, r²SCAN, the screened hybrid HSE06 and the GGA PBEsol give each one's binding energy as the difference of two total energies (ΔSCF), without and with a whole core hole. Its electron leaves the cell, the valence electrons relax, and the atoms and the other core electrons are held. The hole has no spin, and there is no spin–orbit coupling. Such an energy holds a constant of the PAW file, so only its shift is given, from a reference in the same supercell. Our own code aligns each cell with the perfect one by its far atoms' core levels, and takes out the potential of a charged defect's images, as Kumagai and Oba's point charges (Phys. Rev. B 89, 195205) in the crystal's calculated static permittivity. Bader charges are from critic2, with the smooth valence density summed in the whole density's basins, so they can differ from all-electron ones. The warm-ups start from neutral atoms' density, which in a charged cell draws a harmless warning from VASP's mixer (BRMIX).", "definitions": "A positive shift is to a higher binding energy. It's that between two peaks of one sample, with one Fermi level, in the limit of few defects. A defect that moves the Fermi level also moves all the peaks together, which isn't counted. A charged defect's own potential is counted, with no screening by free carriers or by a nearby defect of the other sign. The initial-state part is from the Kohn–Sham core level in the ground state, and the screening part is the rest, which is negative where the electrons screen the hole better than at the reference. The final state is the one that an SCF with a closed shell reached, and there are no satellites, widths or intensities. Few atoms lie beside a dilute defect, so a shift doesn't show that its peak could be seen. A small v is a vacancy.", "lab_check": "This method missed its lab check, whose mark was a mean miss of 25%. On 36 shifts of a host's atom with one or two known bonds changed, r²SCAN's mean miss was 0.63 eV, or 56% of the measured shifts' mean size (59% in HSE06 and 52% in PBEsol). Of the 34 that were measured at 0.3 eV or more, it gave 33 the right sign and 1 almost no shift, but it gave the smaller shift of Si–H in silicon the wrong sign. All are lines of O, C, Si, Ge or As, so no metal's line was checked, and none was measured at a lone defect in a bulk crystal. They are of the same bond at a surface, at an interface or in a film, where its strain, screening and charge differ. Our shift was too large in 13 of the 14 where our defect was charged (mostly O–H), and too small in 15 of the 22 where it was neutral. On 6 shifts between two forms of a guest, mostly in heavily doped or implanted samples, r²SCAN's mean miss was 2.55 eV (89%), with every sign right. Most of that miss is from two shifts in SiO₂ between forms of opposite charge, which it made about 2.5 times too large.", "known_error": "In our tests in r²SCAN, a cell about twice as large moved 35 shifts at 16 charged defects by a mean 0.02 eV (1.5% of their mean size) and at most 0.08, and 12 shifts at 6 neutral ones by a mean 0.04 eV (6%) and at most 0.15, at a deep defect in silicon. A cutoff of 600 eV with harder PAW files for the light elements moved 20 shifts by a mean 0.01 eV (0.7%). Like atoms' core levels in the perfect cells differ by up to 0.04 eV, and mostly by under 0.01, so a shift of under 0.1 eV means little. Searching 61 defects again, with three times the random moves, found a lower state at 7 of their 183 stable charges (4%).", "notes": ["This PAW file for As freezes the shallow 3d shell that holds the hole, which can put its shifts off, above all beside O or F. ", "In our tests on a few gas molecules, the frozen core of this PAW file for Si made Si 2p shifts about 10% larger than all-electron ΔSCF's in PySCF with bonds to F or Cl, and about 20% with bonds to O."], "lines": [{"line": "As 3d", "atom": "As1", "which": "the defect's own As", "neighbours_in_r²SCAN": "4 O at 1.67 to 1.73 Å", "Bader_charge_in_r²SCAN_e": 2.79, "against": "the line of As_Si(+1) in the same crystal", "shift_eV": {"r²SCAN": -0.12, "HSE06": -0.09, "PBEsol": -0.13}, "agreement_between_methods": "The three methods don't settle the sign, as at least one is within 0.1 eV of zero. They span 0.04 eV, or 35% of their mean size.", "parts_in_r²SCAN_eV": {"initial_state": -0.07, "screening": -0.05}, "alignment_and_images_included_in_r²SCAN_eV": 0.04, "reference_sites_in_r²SCAN": [{"neighbours": "4 O at 1.68 Å", "Bader_charge_e": 2.83}]}, {"line": "O 1s", "atom": "O2", "which": "part of the defect itself, on no site of O's own or sharing one", "neighbours_in_r²SCAN": "1 O at 1.48 Å and 1 As at 1.73 Å", "Bader_charge_in_r²SCAN_e": -0.56, "against": "the line of O in the perfect crystal", "note": "With the hole the lowest empty level lies only 0.12 eV in r²SCAN and 0.03 eV in PBEsol above the highest filled one, at this k-point. So some charge may have fallen towards that hole, or another final state may lie close by, and this shift is less sure.", "shift_eV": {"r²SCAN": 2.92, "HSE06": 3.14, "PBEsol": 2.8}, "agreement_between_methods": "The three methods agree on the sign. They span 0.34 eV, or 12% of their mean size.", "parts_in_r²SCAN_eV": {"initial_state": 4.07, "screening": -1.15}, "alignment_and_images_included_in_r²SCAN_eV": 0.78, "reference_sites_in_r²SCAN": [{"neighbours": "2 Si at 1.61 to 1.62 Å", "Bader_charge_e": -1.62}]}, {"line": "Si 2p", "atom": "Si13", "which": "of the Si at and around the defect, the one with the largest initial-state shift, which is on or near a site of its own, 3.1 Å from the nearest part of the defect", "neighbours_in_r²SCAN": "4 O at 1.60 to 1.69 Å", "Bader_charge_in_r²SCAN_e": 3.23, "against": "the line of Si in the perfect crystal", "shift_eV": {"r²SCAN": 1.22, "HSE06": 1.24, "PBEsol": 1.18}, "agreement_between_methods": "The three methods agree on the sign. They span 0.06 eV, or 5% of their mean size.", "parts_in_r²SCAN_eV": {"initial_state": 1.28, "screening": -0.06}, "alignment_and_images_included_in_r²SCAN_eV": 0.74, "reference_sites_in_r²SCAN": [{"neighbours": "4 O at 1.61 to 1.62 Å", "Bader_charge_e": 3.23}]}], "structure_in_r²SCAN": {"shape": "One As lies 0.37 Å from a 4-fold site of Si, with 4 O at 1.67 to 1.73 Å. One O lies 0.86 Å from a 2-fold site of O, with 1 O at 1.48 Å and 1 As at 1.73 Å. Those two atoms are 1.73 Å apart.", "largest_force_eV_per_Å": 0.03, "triplet_above_the_closed_shell_at_this_structure_and_k_point_eV": 4.01, "nearest_and_most_shifted_atoms": {"columns": "atom, x, y and z (Å from the defect's middle), Bader charge (e), and initial-state shift (eV; As 3d, O 1s and Si 2p) from its own site in the perfect crystal, or for one of the defect's own atoms from its reference", "rows": ["As1 0.214 0.706 0.453 +2.79 -0.07", "O2 -0.213 -0.706 -0.452 -0.56 +4.07", "O3 0.677 -0.425 -1.601 -0.79 +2.98", "O4 1.841 0.848 0.808 -1.30 +2.63", "O5 -0.193 2.100 -0.377 -1.31 +2.61", "O6 -0.649 0.342 1.843 -1.32 +2.55", "Si7 1.558 -1.826 -1.850 +3.21 +0.94", "O8 -2.658 -2.346 -0.462 -1.61 +0.57", "O9 2.330 -2.273 -0.514 -1.61 +1.03", "O10 0.534 -2.960 -2.320 -1.61 +0.86", "Si11 -2.288 0.446 2.150 +3.22 +1.19", "O12 -0.662 -3.470 0.822 -1.62 +0.58", "Si13 2.845 0.264 2.032 +3.23 +1.28", "Si14 -1.171 2.589 -1.659 +3.23 +1.27", "O15 -0.240 3.114 2.548 -1.61 +0.82", "O16 -1.995 1.338 -2.212 -1.61 +1.00"]}, "references": {"As_Si(+1)": "One As lies on a 4-fold site of Si, with 4 O at 1.68 Å."}, "primitive_cell_Å": ["4.9192 0.0000 0.0000", "-2.4596 4.2602 0.0000", "0.0000 0.0000 5.4160"], "supercell_matrix": [[-2, 1, 0], [-2, -3, 0], [2, 1, 2]], "nearest_image_Å": 13}, "run_times": ["r²SCAN relaxation in VASP, with core levels and a triplet's single point (145 atoms): 715 s on 16 vCPUs (AMD EPYC).", "r²SCAN relaxation of the perfect cell in VASP, with core levels and Bader charges (144 atoms): 271 s on 16 vCPUs (Intel Xeon).", "r²SCAN relaxation in VASP, with core levels, a triplet's single point and Bader charges (144 atoms): 1,133 s on 16 vCPUs (AMD EPYC).", "r²SCAN single point in VASP, and its Bader charges in critic2, 3 runs (144 to 145 atoms): 156 to 231 s each on 16 vCPUs (AMD EPYC, Intel Xeon).", "r²SCAN single points without a core hole and with each, in VASP, from a semilocal warm-up, 4 runs (144 to 145 atoms): 248 to 1,046 s each on 16 vCPUs (AMD EPYC, Intel Xeon).", "HSE06 single point without a core hole, in VASP, from a semilocal warm-up, 3 runs (144 to 145 atoms): 596 to 753 s each on 16 vCPUs (AMD EPYC).", "HSE06 single point with a core hole, in VASP, from a semilocal warm-up, 6 runs (144 to 145 atoms): 564 to 1,044 s each on 16 vCPUs (AMD EPYC, Intel Xeon).", "PBEsol single points without a core hole and with each, in VASP, from a semilocal warm-up, 4 runs (144 to 145 atoms): 152 to 465 s each on 16 vCPUs (AMD EPYC).", "PBEsol single point without a core hole, in VASP, from a semilocal warm-up (144 atoms): 74 s on 16 vCPUs (Intel Xeon)."]}